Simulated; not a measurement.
{"material": "amorphous SiO₂/largely crystalline HfO₂ with an oxide layer of 75% B and 25% Sm", "family": "dipole layers between amorphous silica and largely crystalline hafnia", "design": {"dopant": "Sm", "codopant": "B", "share": 75}, "added_cations_1e14_per_cm2": {"B": 5.44, "Sm": 1.81}, "method": "Learned potentials made this structure. NEP89 quenched the two films, and PET-MAD relaxed them, and then, with every mass set to 25 u, melted the middle of the stack at 5000 K, held it at 3200 K for 4.5 ps, cooled it to 1400 K in 9 ps and then to 100 K, and relaxed it. r²SCAN in our DFT code at 500 eV (PAW, Γ point, dipole correction) then relaxed it for up to 12 steps, towards 0.12 eV/Å. Atoms tagged 0 stayed where the potentials put them, and those tagged 2 moved as one body. The undoped stacks' and crystalline oxides' values were calculated beforehand in our DFT code, with the same PAW files. A threshold shift is the vacuum step of a blank, which is the same stack with a layer of HfO₂, less this stack's. The learned potential is poor for open 4f shells, so it melted Y in place of Sm, and only the DFT relaxation tells the two apart. There Sm is trivalent, with its 4f electrons held in the core, so their levels are left out of the gap.", "check_against_measurements": "This method missed its check: for six elements, differences between mean shifts were 0.32 V off, where 0.25 was allowed and predicting no change gives 0.44. That supports a large change's direction, and not its size. The other quantities are unchecked. No measured shift was compared for B. No measured shift was compared for Sm.", "limits": "There is no silicon channel, gate metal or fixed charge, and the layer was put at the interface by hand. The potentials have no explicit long-range electrostatics. PET-MAD's energies favour large dipoles more than r²SCAN's do, so it probably exaggerates differences between layers. The slab's free faces can set its gap. The melt's height is fixed by an assumed volume for each oxide, which the added thickness mostly repeats.", "note": "This is one small glass. Its step scatters from glass to glass by 0.6 to 1.2 V, depending on the layer, so only the mean of many is a prediction. A state's shares are as our DFT code divides it among the atoms, and another division would give other shares.", "caution": "Some of these results are doubtful; see the notes after them.", "zero_of_the_shifts": "The blank only adds HfO₂ to HfO₂, which should shift nothing, yet its vacuum step lies 0.26 ± 0.05 V from that of the stack with no layer, for an unknown cause. So the zero of these shifts is unsure by about that much, and those from the blank were mostly more negative than the measured ones. This layer's mean shift is negative from the blank and positive from the stack with no layer, so the calculation doesn't show which way it moves a threshold.", "threshold_shift_of_all_cells_V": {"mean": -0.208, "standard_error": 0.078, "cells": 127, "mean_from_the_stack_with_no_layer": 0.052}, "r2SCAN": {"vacuum_step_hafnia_less_silica_eV": -1.488, "slab_gap_eV": 4.426, "highest_filled_state_shares": {"O": 0.95, "Si": 0.0, "Hf": 0.04, "B": 0.0, "Sm": 0.0}, "lowest_empty_state_shares": {"O": 0.4, "Si": 0.0, "Hf": 0.56, "B": 0.0, "Sm": 0.03}, "threshold_shift_V": -0.157, "largest_force_left_eV_per_angstrom": 0.104, "dopants": {"B": {"effective_coordination_number": 2.96, "oxygen_bond_angstrom": 1.365, "share_of_its_oxygens_on_Si": 0.47, "share_of_its_oxygens_on_Hf": 0.53}, "Sm": {"effective_coordination_number": 5.52, "oxygen_bond_angstrom": 2.371, "share_of_its_oxygens_on_Si": 0.08, "share_of_its_oxygens_on_Hf": 0.92}}, "Si_O_Si_bridges": 42, "oxygens_on_one_Si": 12, "O_O_bonds": 0}, "structure_from_the_learned_potentials": {"cell_angstrom": [10.5, 10.5, 29.0], "elements": "O Si Si O O Si Si O O Si O O Si O O O O O Si O O O O O O O O O Si O O Si O O O Si Si O O O Si O O O Si O O Si O O Si Si Si O Si O O O O Si O O Si Si Si O Si Si O O O O O O Hf O Hf Hf O O O O Hf Hf O Hf O O O O O O Hf Hf O O Hf Hf O O Hf O O Hf Hf O O O O Hf Hf O O Hf O O Hf O O O O O Hf O O Hf O Hf O Hf O O O O Hf O O O Hf O O O O Hf O B O B O O B Sm O O O O B O O B Sm B O O", "tags": "01110100000101101000111101010101000000001111011110100011100101011101100111221122212122111222121122112212222111121121112212121211122222121122112111111111111111111111", "positions_angstrom": [[0.079, 10.281, 7.815], [8.103, 2.984, 11.649], [7.74, 6.042, 12.267], [0.937, 3.859, 10.027], [1.404, 2.57, 7.611], [6.77, 3.543, 9.185], [5.028, 10.358, 7.179], [2.867, 2.865, 5.501], [10.083, 4.404, 7.835], [9.795, 4.608, 6.223], [2.537, 8.238, 8.584], [8.063, 3.007, 10.016], [1.362, 2.436, 5.99], [1.785, 2.738, 14.398], [6.361, 9.746, 11.274], [9.0, 10.304, 5.656], [8.721, 7.21, 11.621], [5.268, 10.115, 8.758], [1.043, 3.939, 8.411], [8.203, 4.44, 5.872], [8.146, 9.477, 9.412], [7.505, 6.259, 13.857], [0.371, 7.555, 12.936], [0.29, 8.514, 10.324], [4.459, 1.349, 6.876], [1.067, 1.086, 12.296], [0.972, 0.906, 5.599], [6.096, 7.763, 9.467], [0.024, 10.211, 6.178], [6.734, 2.296, 12.157], [4.045, 9.175, 6.646], [6.3, 9.628, 12.926], [6.815, 3.069, 7.655], [0.403, 8.743, 5.656], [2.076, 5.134, 8.016], [9.358, 0.05, 8.867], [3.682, 5.298, 8.238], [0.218, 3.483, 5.463], [10.279, 6.094, 5.774], [7.656, 1.917, 5.536], [5.853, 6.238, 9.938], [9.691, 9.772, 12.19], [8.316, 4.529, 12.098], [4.121, 1.556, 11.929], [0.621, 7.326, 6.396], [2.835, 4.451, 11.644], [5.61, 8.224, 13.298], [6.493, 9.332, 9.701], [4.325, 5.642, 9.72], [2.228, 7.192, 6.186], [9.989, 8.243, 11.73], [4.264, 2.882, 6.347], [7.805, 0.562, 6.401], [8.265, 0.832, 7.946], [10.118, 0.772, 11.692], [5.461, 2.975, 10.007], [6.31, 6.159, 11.499], [6.435, 10.212, 6.397], [4.238, 3.925, 7.604], [5.258, 2.669, 11.604], [4.31, 6.599, 7.485], [1.537, 6.378, 10.24], [3.308, 7.849, 7.195], [1.449, 4.998, 11.086], [1.171, 7.629, 9.272], [10.051, 0.816, 10.084], [7.058, 3.302, 6.084], [1.604, 1.285, 13.809], [6.795, 5.174, 9.147], [5.545, 3.432, 5.468], [0.199, 7.421, 7.981], [9.219, 1.991, 12.246], [9.478, 0.513, 19.708], [3.029, 0.496, 13.814], [4.138, 3.808, 22.011], [0.256, 3.811, 23.486], [5.75, 9.113, 19.458], [6.097, 4.44, 16.944], [5.553, 5.563, 21.528], [3.023, 5.558, 21.723], [2.698, 0.306, 23.534], [4.273, 0.239, 19.89], [6.801, 2.057, 23.112], [3.155, 5.372, 19.477], [8.275, 5.558, 21.724], [6.802, 9.056, 23.112], [1.603, 3.96, 18.955], [4.647, 9.169, 17.789], [8.788, 8.04, 15.978], [7.947, 7.306, 23.536], [5.506, 3.811, 23.484], [5.55, 2.061, 21.526], [8.897, 9.822, 15.323], [1.552, 9.055, 23.113], [10.281, 5.479, 16.82], [6.796, 2.895, 18.336], [1.552, 5.557, 23.114], [4.139, 7.308, 22.013], [1.941, 1.013, 16.61], [1.612, 6.546, 18.853], [1.552, 2.057, 23.112], [0.256, 0.31, 23.485], [7.231, 7.887, 19.108], [9.389, 3.808, 22.012], [9.388, 7.309, 22.012], [0.256, 7.312, 23.488], [0.301, 2.062, 21.528], [6.343, 6.331, 16.167], [4.262, 3.721, 19.948], [5.189, 6.744, 14.444], [8.238, 1.383, 18.156], [3.024, 9.057, 21.724], [3.875, 7.577, 15.616], [8.385, 6.057, 15.77], [7.948, 0.306, 23.534], [4.082, 1.939, 17.825], [10.396, 5.402, 18.886], [10.498, 5.912, 14.61], [2.697, 7.304, 23.536], [3.024, 2.059, 21.723], [9.492, 7.276, 19.683], [8.274, 9.058, 21.724], [3.127, 0.156, 18.093], [2.698, 3.807, 23.537], [4.17, 5.498, 17.809], [9.388, 0.308, 22.01], [7.85, 0.403, 16.541], [5.317, 2.036, 19.399], [10.431, 10.147, 16.929], [4.137, 0.308, 22.011], [5.506, 0.312, 23.484], [0.303, 5.562, 21.529], [8.274, 2.059, 21.722], [5.505, 7.311, 23.487], [3.476, 7.505, 17.477], [0.302, 9.061, 21.528], [5.314, 0.269, 13.498], [4.136, 7.321, 19.786], [6.803, 5.557, 23.113], [5.553, 9.061, 21.529], [2.086, 8.902, 17.8], [6.709, 0.388, 19.24], [7.948, 3.807, 23.536], [0.49, 2.257, 19.413], [4.934, 3.98, 12.49], [0.356, 6.229, 13.294], [8.317, 5.93, 18.205], [4.139, 0.767, 13.07], [1.992, 5.294, 15.945], [4.856, 3.798, 15.68], [8.255, 7.035, 18.982], [0.329, 9.246, 19.105], [9.642, 3.823, 19.922], [0.482, 0.416, 14.808], [1.638, 0.561, 19.355], [7.799, 4.186, 16.047], [0.808, 0.377, 16.197], [3.809, 5.816, 13.368], [9.949, 2.304, 17.772], [3.836, 4.78, 12.519], [2.859, 3.292, 16.176], [0.714, 5.532, 15.795], [7.666, 9.775, 13.776], [0.512, 5.23, 12.395]]}, "structure_after_r2SCAN": {"cell_angstrom": [10.5, 10.5, 29.0], "elements": "O Si Si O O Si Si O O Si O O Si O O O O O Si O O O O O O O O O Si O O Si O O O Si Si O O O Si O O O Si O O Si O O Si Si Si O Si O O O O Si O O Si Si Si O Si Si O O O O O O Hf O Hf Hf O O O O Hf Hf O Hf O O O O O O Hf Hf O O Hf Hf O O Hf O O Hf Hf O O O O Hf Hf O O Hf O O Hf O O O O O Hf O O Hf O Hf O Hf O O O O Hf O O O Hf O O O O Hf O B O B O O B Sm O O O O B O O B Sm B O O", "tags": "01110100000101101000111101010101000000001111011110100011100101011101100111221122212122111222121122112212222111121121112212121211122222121122112111111111111111111111", "positions_angstrom": [[0.079, 10.281, 7.815], [8.15, 3.119, 11.637], [7.815, 6.156, 12.174], [0.857, 3.894, 10.02], [1.404, 2.57, 7.611], [6.787, 3.603, 9.16], [5.028, 10.358, 7.179], [2.867, 2.865, 5.501], [10.083, 4.404, 7.835], [9.795, 4.608, 6.223], [2.537, 8.238, 8.584], [8.078, 3.101, 10.009], [1.362, 2.436, 5.99], [1.812, 3.146, 14.167], [6.324, 9.867, 11.189], [9.0, 10.304, 5.656], [8.797, 7.355, 11.605], [5.268, 10.115, 8.758], [1.043, 3.939, 8.411], [8.203, 4.44, 5.872], [8.165, 9.475, 9.412], [7.503, 6.387, 13.741], [0.522, 7.695, 12.816], [0.315, 8.638, 10.262], [4.459, 1.349, 6.876], [1.147, 1.349, 12.132], [0.972, 0.906, 5.599], [6.114, 7.798, 9.422], [0.024, 10.211, 6.178], [6.767, 2.515, 12.217], [4.045, 9.175, 6.646], [6.215, 9.62, 12.808], [6.815, 3.069, 7.655], [0.403, 8.743, 5.656], [2.076, 5.134, 8.016], [9.358, 0.05, 8.867], [3.682, 5.298, 8.238], [0.218, 3.483, 5.463], [10.279, 6.094, 5.774], [7.656, 1.917, 5.536], [5.872, 6.271, 9.86], [9.811, 9.919, 12.202], [8.444, 4.663, 12.041], [4.193, 1.692, 11.954], [0.621, 7.326, 6.396], [2.802, 4.425, 11.513], [5.607, 8.159, 13.034], [6.501, 9.363, 9.662], [4.339, 5.67, 9.71], [2.228, 7.192, 6.186], [10.063, 8.393, 11.694], [4.264, 2.882, 6.347], [7.805, 0.562, 6.401], [8.265, 0.832, 7.946], [10.18, 0.919, 11.64], [5.492, 3.068, 10.016], [6.4, 6.165, 11.391], [6.435, 10.212, 6.397], [4.238, 3.925, 7.604], [5.293, 2.823, 11.619], [4.31, 6.599, 7.485], [1.488, 6.423, 10.226], [3.308, 7.849, 7.195], [1.406, 5.035, 11.051], [1.162, 7.674, 9.258], [10.03, 0.89, 10.043], [7.058, 3.302, 6.084], [1.597, 1.657, 13.662], [6.79, 5.227, 9.021], [5.545, 3.432, 5.468], [0.199, 7.421, 7.981], [9.24, 2.093, 12.22], [9.245, 0.82, 19.438], [2.983, 0.809, 13.839], [3.846, 4.097, 21.735], [-0.036, 4.1, 23.209], [5.463, 9.389, 19.179], [6.082, 4.852, 16.851], [5.262, 5.852, 21.252], [2.732, 5.846, 21.447], [2.406, 0.595, 23.258], [4.005, 0.538, 19.585], [6.51, 2.346, 22.835], [2.918, 5.753, 19.235], [7.983, 5.847, 21.447], [6.511, 9.345, 22.835], [1.346, 4.298, 18.723], [4.424, 9.43, 17.482], [8.796, 8.336, 15.92], [7.655, 7.595, 23.259], [5.215, 4.1, 23.207], [5.259, 2.35, 21.25], [8.778, 10.092, 15.164], [1.261, 9.344, 22.837], [10.161, 5.87, 16.743], [6.592, 3.204, 18.153], [1.261, 5.846, 22.838], [3.848, 7.597, 21.736], [1.732, 1.483, 16.42], [1.3, 6.933, 18.82], [1.261, 2.346, 22.835], [-0.035, 0.599, 23.208], [6.921, 8.129, 18.847], [9.098, 4.097, 21.735], [9.097, 7.598, 21.735], [-0.036, 7.601, 23.211], [0.01, 2.35, 21.252], [6.331, 6.705, 16.035], [3.975, 4.021, 19.662], [5.16, 6.693, 14.229], [8.004, 1.66, 17.932], [2.733, 9.346, 21.447], [3.939, 7.817, 15.233], [8.322, 6.366, 15.637], [7.656, 0.595, 23.258], [3.944, 2.231, 17.489], [10.156, 5.684, 18.814], [10.458, 6.171, 14.524], [2.406, 7.593, 23.26], [2.732, 2.348, 21.446], [9.161, 7.547, 19.474], [7.982, 9.347, 21.447], [2.931, 0.445, 17.755], [2.407, 4.096, 23.261], [3.994, 5.837, 17.589], [9.096, 0.597, 21.734], [7.654, 0.656, 16.31], [5.074, 2.337, 19.138], [10.273, 10.555, 16.664], [3.846, 0.597, 21.734], [5.214, 0.601, 23.208], [0.012, 5.851, 21.253], [7.983, 2.348, 21.445], [5.214, 7.6, 23.211], [3.272, 7.75, 16.99], [0.011, 9.35, 21.251], [5.182, 0.175, 13.467], [3.893, 7.643, 19.563], [6.511, 5.846, 22.837], [5.261, 9.35, 21.252], [1.905, 9.184, 17.33], [6.45, 0.671, 18.979], [7.657, 4.096, 23.26], [0.264, 2.504, 19.132], [4.903, 4.158, 12.448], [0.422, 6.393, 13.217], [8.025, 6.131, 18.048], [4.113, 0.884, 13.072], [1.917, 6.042, 15.982], [4.836, 4.516, 15.399], [7.946, 7.28, 18.77], [0.155, 9.407, 18.774], [9.372, 4.049, 19.673], [0.365, 0.884, 14.58], [1.435, 0.814, 19.033], [7.719, 4.492, 15.92], [0.627, 0.837, 15.964], [3.592, 5.935, 13.2], [9.703, 2.606, 17.517], [3.735, 4.869, 12.408], [2.818, 3.807, 16.01], [0.609, 6.044, 15.767], [7.596, 9.819, 13.614], [0.55, 5.327, 12.401]]}, "notes_on_the_results": {"known_limit": "Where our DFT code holds a lanthanide's 4f shell in the core, it uses pslibrary's PAW files with an added f projector. That projector was set by agreement with VASP, so a repeat in VASP isn't wholly independent. "}, "run_times": ["melt and quench of 2 cells with the learned potential PET-MAD, 64 runs (164 atoms): 2,184 to 7,458 s each on 4 vCPUs (AMD EPYC, Intel Xeon).", "r²SCAN relaxation in our DFT code, 128 runs (164 atoms): 127 to 865 s each on 16 vCPUs (AMD EPYC, Intel Xeon).", "HSE06 single point in our DFT code, 4 runs (164 atoms): 640 to 742 s each on 16 vCPUs (AMD EPYC, Intel Xeon)."]}